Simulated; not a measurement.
{"formula": "CaV2O6", "space_group": "C2/m", "property": "band gap under pressure", "method": {"name": "r²SCAN, from cells of slightly less and more volume with the shape and atoms relaxed, at 0 K", "program": "dft", "known_error": "In our tests of r²SCAN on nine mostly stiff crystals without moments, the gap's dE/d ln V was on average 1.0 eV from the measured one and its dE/dP 7 meV per GPa, though a soft crystal's error per GPa can be many times that."}, "notes": ["The remaining notes are on the crystal's structure and ground state.", "In our tests on thirteen oxides of pentavalent V, the gap in r²SCAN was from 13% narrower than the measured one to 30% wider, and more often wider."], "caution": "Some of these results are doubtful; see the notes after them.", "structure": {"cell": {"a": 10.114, "b": 3.636, "c": 7.132, "beta": 103.49}, "sites": [["Ca", "2a", 0, 0, 0], ["V", "4i", 0.2363, 0, 0.6712], ["O", "4i", 0.0903, 0, 0.7284], ["O", "4i", 0.246, 0, 0.3964], ["O", "4i", 0.3601, 0, 0.8739]], "relaxed_in": "r²SCAN", "starting_structure": "a calculated one from the Materials Project"}, "values": {"gap_slope_with_pressure_meV_per_GPa": -10.2, "gap_slope_with_log_volume_eV": 0.2, "least_direct_gap_slope_with_log_volume_eV": 0.85, "hydrostatic_bulk_modulus_GPa": 19.2}, "measured": ["The measured bulk modulus is 49.1 GPa, at room temperature, by x-ray diffraction under pressure, on a powder (Giri et al., arXiv:2610.01290, 2026).", "Crystals usually soften as they warm, so a modulus that is measured at room temperature tends to lie below the true one at 0 K.", "Measured: bulk modulus 49.1 GPa (powder, high-pressure synchrotron X-ray diffraction)."], "ground_state": {"method": "r²SCAN", "program": "dft", "energy_above_hull_meV_per_atom": 0, "band_gap_eV": 3.2, "magnetic_order": "none"}, "notes_on_the_results": {"notes": ["With 2% less and more volume (steps of 0.02 in ln V), and the shape and atoms relaxed, the pressure changes by +0.44 and −0.32 GPa, which is a bulk modulus of 19.2 GPa. Each 1% of volume changes a by 0.72%, b by 0.02% and c by 0.14%, and the angles too.", "The r²SCAN gap changes by −7 meV when squeezed and by +1 meV when stretched, so dE/d ln V is 0.20 eV and dE/dP is −10.2 meV per GPa. The two sides differ, so that slope is rough.", "The least direct gap changes by −19 meV when squeezed and by +15 meV when stretched, so its dE/d ln V is 0.85 eV and its dE/dP is −44.5 meV per GPa.", "A slope of under 1 eV in the volume is within the method's error, so even its sign is unsure.", "The remaining notes are on the crystal's structure and ground state.", "Only estimates put some other structures of this formula higher, so one may still be lower. They rest partly on a stored DFT result in the DFT code's r²SCAN, and partly on a structure that a learned potential relaxed, and DFT didn't."]}, "run_times": {"this_property": ["r²SCAN relaxation in a fixed cell, 7 runs (9 atoms, 300 k-points): from 9 s (1 step) to 30 s (7 steps) on 16 vCPUs, summing to 2.1 min.", "r²SCAN single point with band energies, 3 runs (9 atoms, bands at 79 k-points): from 16 s (100 k-points) to 17 s (80 k-points) on 4 vCPUs (Intel Xeon), summing to 49 s.", "Together these used 37 vCPU-minutes."]}}